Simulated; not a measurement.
{"formula": "LiPr2AgO2Se2", "space_group": "P-4m2", "property": "relaxed structure and formation energy", "method": {"name": "r²SCAN", "program": "our DFT code", "known_error": "On compounds of trivalent lanthanides with 4f in the core in our tests, it missed measured volumes by 1.5% and five formation enthalpies by 0.1 eV per atom on average. Its competing phases and elements may have used any of our builds. Put on one zero, their energies agreed within 0.13 meV per atom in nine of ten, but about one magnetic run in fifty ended in another state."}, "notes": ["A learned potential took the relaxation's first steps, and DFT finished it. No distortion of lower symmetry was looked for, except any that an order of spins or orbitals brings, so the crystal may be unstable against one.", "The hull is built from a list of measured and predicted phases of these elements, in the same method. Most of those were relaxed by a learned potential and then loosely by DFT, which in a few left the potential's cell as it was.", "A label such as O1 counts that element's sites, in the structure's order.", "Our list of phases has no other structure of this formula, so none was compared.", "Pr is calculated as trivalent, with its 4f electrons held in the core, so their moment and levels are left out. Its PAW file is pslibrary's, regenerated with an added f projector that was set by agreement with VASP.", "Holding 4f in the core leaves false steps in formation energy from one lanthanide to the next. In our tests against measurement, and relative to La₂O₃, the sesquioxides in plain r²SCAN are bound too weakly by 0.4 eV for each Pr, 0.25 for Nd and 0.1 for Sm, and too strongly by up to 0.1 for Tb to Er and 0.2 for Tm. Gd's and Lu's, with 4f in the valence, are 0.15 and 0.2 too weak on that scale. The steps are smaller in alloys. The energy above the hull mostly cancels these steps. A frozen 4f shell overstates the lanthanides' contraction. In our r²SCAN tests against measured cells, insulators' volumes were typically 2% too large with Pr or Nd and 1 to 2% too small with Dy to Tm, against 0.5% too large with Y, La or Lu. Pr's filled 4f level can really lie above the anions' bands, and narrow the gap greatly. Pr₂O₃'s measured optical gap is 3.9 eV (quoted by Boust et al., arXiv:2110.00400), while in our test HSE06 gave 5.3 with Pr's 4f shell frozen.", "r²SCAN puts Cu's and Ag's filled d levels too high, so such a compound's gap is typically 0.6 to 1.1 eV too narrow, and can close."], "structure": {"cell": {"a": 4.087, "c": 9.236}, "sites": [["Li", "1a", 0, 0, 0], ["Ag", "1b", 0.5, 0.5, 0], ["Pr", "2g", 0, 0.5, 0.3705], ["O", "1c", 0.5, 0.5, 0.5], ["O", "1d", 0, 0, 0.5], ["Se", "2g", 0, 0.5, 0.814]], "relaxed_in": "r²SCAN", "before_relaxation": {"source": "a calculated one from the Open Quantum Materials Database", "space_group": "P-4m2", "cell": {"a": 4.088, "c": 9.145}, "sites": [["Li", "1a", 0, 0, 0], ["Ag", "1b", 0.5, 0.5, 0], ["Pr", "2g", 0, 0.5, 0.3692], ["O", "1c", 0.5, 0.5, 0.5], ["O", "1d", 0, 0, 0.5], ["Se", "2g", 0, 0.5, 0.8118]]}}, "values": {"formation_energy_eV_per_atom": -2.343, "energy_above_hull_meV_per_atom": 4, "band_gap_eV": 2.41, "gap_is_direct": true, "least_direct_gap_eV": 2.41, "density_g_per_cm3": 6.31, "volume_Å3_per_atom": 19.28, "magnetic_order_without_4f_moments": "none", "dimensions_of_bonding": 3, "is_polar": false, "nearest_neighbours_Å": {"Pr–O": 2.37, "Ag–Se": 2.67, "Li–Se": 2.67}, "neighbours": {"Li": "4 Se at 2.67 Å and 4 Ag at 2.89 Å [LiSe₄ tetrahedron, angles 100 to 114°]", "Ag": "4 Se at 2.67 Å and 4 Li at 2.89 Å [AgSe₄ tetrahedron, angles 100 to 114°]", "Pr": "4 O at 2.37 Å and 4 Se at 3.35 Å [1 more Se at 4.10 Å]", "O1": "4 Pr at 2.37 Å", "O2": "4 Pr at 2.37 Å", "Se": "2 Li at 2.67 Å, 2 Ag at 2.67 Å and 4 Pr at 3.35 Å"}, "shortest_distances_of_other_pairs_Å": {"Pr–Pr": 3.75, "Li–Pr": 3.99, "Ag–Pr": 3.99}, "lowest_mixture_of_other_formulas": [{"formula": "PrAgOSe", "space_group": "P4/nmm", "share_of_atoms": 0.5, "formation_energy_eV_per_atom": -2.109, "structure_is_from": "OQMD"}, {"formula": "LiPrOSe", "space_group": "P4/nmm", "share_of_atoms": 0.5, "formation_energy_eV_per_atom": -2.584, "structure_is_from": "Alexandria"}], "energy_above_that_mixture_meV_per_atom": 4}, "notes_on_the_results": {"notes": ["Through its 4 Se, Li shares edges with 4 Ag and 4 Pr, and corners with 4 Li (Li–Se–Li 100°) and 8 Pr. Through its 4 Se, Ag shares edges with 4 Li and 4 Pr, and corners with 4 Ag (Ag–Se–Ag 100°) and 8 Pr. Through its 4 O and 4 Se, Pr shares faces with 4 Pr, edges with 2 Li, 2 Ag and 4 Pr, and corners with 4 Li, 4 Ag and 4 Pr.", "The formation energy is relative to bcc Li, fcc Ag, double hcp Pr, O₂ molecules and trigonal Se.", "No moments survive from a start with parallel spins.", "The band gap is direct, at Γ."]}, "run_times": {"relaxation_and_ground_state": ["The learned potential PET-OMat, first guess at the structure, which DFT may not use (8 atoms): 8 s on 4 vCPUs (AMD EPYC).", "Our DFT code, r²SCAN single point, 2 runs (8 atoms): 15 s (64 k-points, spin-polarised) and 16 s (256 k-points) on 4 vCPUs (Intel Xeon).", "Our DFT code, r²SCAN relaxation (8 atoms, 64 k-points, 6 steps): 9 s on 4 vCPUs (Intel Xeon).", "Our DFT code, r²SCAN single point with band energies, 2 runs (8 atoms, 64 k-points): 6 s (bands at 3 k-points) and 11 s (bands at 55 k-points) on 4 vCPUs (AMD EPYC).", "Together these used 4.3 vCPU-minutes."]}}